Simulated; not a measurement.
{"material": "amorphous Al₆₇Hf₁₇La₁₆ oxide", "nominal_atomic_percent": {"Al": 25.92, "Hf": 6.58, "La": 6.19, "O": 61.32}, "how_its_cells_were_made": "The learned potential PET-MAD-S 1.6 cooled 6 melts of about 100 atoms (starting temperature 2800 to 3600 K) at 62 to 79 K/ps, with its pressure corrected to DFT's, to 45% of their starting temperature, and then to 300 K in a few ps. VASP, in r²SCAN+rVV10 without spin, then relaxed each glass's atoms and volume at 0 K. Springs kept the hot anions from pairing. So fast a quench leaves more disorder than a real glass has, and the composition may really crystallise or unmix.", "cell": "Number 5 of 6. One cell's values scatter about the glass's.", "atoms_in_the_cell": {"Al": 26, "Hf": 7, "La": 6, "O": 62}, "structure": {"method": "A learned potential's quench, last relaxed in r²SCAN+rVV10 by our DFT code.", "cubic_cell_side_angstrom": 10.773, "positions_angstrom": {"Al": [[1.36, 10.43, 9.24], [2.2, 1.95, 2.91], [3.59, 2.11, 0.53], [4.61, 7.32, 6.69], [1.09, 10.37, 4.27], [2.14, 7.11, 0.42], [5.44, 4.9, 7.94], [3.19, 9.83, 1.8], [0.59, 2.53, 8.32], [3.0, 4.17, 5.01], [7.88, 6.52, 8.84], [10.35, 2.42, 5.05], [5.13, 2.73, 3.47], [7.26, 0.59, 8.09], [9.7, 6.79, 0.48], [4.41, 10.72, 9.83], [0.3, 9.46, 1.21], [5.94, 4.18, 1.14], [3.38, 7.96, 8.91], [4.16, 5.46, 10.69], [9.66, 0.58, 3.09], [7.42, 3.01, 7.47], [0.16, 1.79, 0.57], [5.92, 7.72, 0.47], [6.39, 9.09, 8.91], [0.84, 0.33, 6.78]], "Hf": [[3.83, 9.79, 4.63], [7.2, 0.45, 4.76], [9.31, 5.65, 5.98], [9.35, 8.98, 6.71], [1.98, 5.43, 7.99], [1.42, 6.95, 5.04], [1.14, 4.84, 2.08]], "La": [[3.99, 1.76, 7.1], [7.14, 0.68, 1.16], [8.45, 4.09, 2.99], [5.38, 6.62, 3.62], [8.94, 3.86, 10.08], [8.74, 7.99, 3.2]], "O": [[1.7, 1.12, 8.25], [0.57, 6.34, 0.8], [4.06, 7.46, 10.63], [0.72, 10.75, 0.08], [7.92, 9.45, 5.43], [3.89, 0.24, 0.76], [6.6, 7.91, 2.11], [3.92, 2.21, 2.36], [0.05, 2.01, 6.68], [8.69, 4.16, 7.19], [1.92, 7.03, 9.43], [1.95, 8.79, 4.57], [10.12, 7.64, 5.35], [5.44, 5.85, 6.48], [7.47, 1.43, 6.54], [6.48, 1.65, 3.22], [10.39, 2.06, 9.69], [8.52, 7.14, 7.31], [0.26, 9.81, 7.96], [10.0, 4.09, 4.77], [2.86, 5.6, 1.17], [9.5, 1.18, 1.44], [7.98, 5.98, 4.47], [5.72, 5.87, 0.72], [4.31, 3.01, 4.95], [7.32, 3.15, 0.92], [5.84, 4.28, 2.92], [0.59, 5.84, 6.57], [9.33, 6.13, 9.7], [7.96, 9.77, 8.23], [5.8, 9.64, 10.56], [0.58, 6.16, 3.45], [2.9, 7.28, 7.12], [5.21, 0.31, 5.23], [9.69, 8.49, 0.88], [8.91, 1.67, 4.32], [2.64, 3.93, 6.73], [5.61, 0.01, 8.37], [2.49, 0.11, 3.1], [10.45, 3.63, 1.38], [7.67, 2.03, 8.98], [4.27, 8.98, 2.86], [7.04, 7.68, 9.82], [3.13, 5.89, 4.61], [10.55, 10.35, 5.53], [6.89, 5.08, 8.92], [10.73, 9.89, 2.9], [8.76, 5.95, 1.7], [4.87, 8.26, 5.28], [5.7, 3.27, 7.4], [4.48, 3.69, 0.32], [2.32, 0.24, 5.73], [1.82, 2.24, 1.12], [1.99, 3.61, 3.62], [1.93, 8.7, 1.22], [3.94, 1.65, 9.58], [0.84, 4.14, 8.89], [2.99, 9.69, 9.21], [5.04, 8.18, 8.16], [8.09, 10.4, 2.99], [3.97, 5.28, 8.91], [0.55, 1.46, 3.79]]}}, "density": {"method": "The volume that VASP's r²SCAN+rVV10 gave after the learned potential's quench.", "known_error": "It was 4% from the measured density (root mean square) in 45 oxide glasses and dense films.", "g_per_cm3": 5.02}, "thermal_conductivity": {"method": "Calculated by the harmonic theory of Allen and Feldman, in r²SCAN+rVV10 without spin, by our plane-wave PAW DFT code. That relaxed the cell's atoms again at its volume, to 0.003 eV/Å, and found its force constants by perturbation theory, at 500 eV and Γ. They were interpolated to 4×4×4 wavevectors, with the long-ranged forces of the Born charges. A mode's diffusivity sums its couplings to the others by the heat flux, and we gave that sum's delta function a Gaussian's standard deviation of 1.3 meV, which is four spacings of the lower half of the modes. The modes have Bose–Einstein statistics, and the structure is frozen at every temperature. Anharmonicity, the long free paths of sound waves, any electrons' heat and a film's interfaces are left out.", "known_error": "It usually reads low, and it failed its check on films. For about 55 bulk oxide glasses at room temperature, it gave a median 0.8 of the measured value, and 0.65 to 1.1 for eight in ten. About a quarter of those were measured as diffusivities, which we multiplied by our own heat capacities. For 19 oxide and nitride films the median was 0.8 too, but that range was 0.5 to 1.6, and it predicted the changes between one laboratory's films no better than assuming none. In–Zn and In–Ga–Zn oxides read 0.45 to 0.75, and no oxide of Hf or Zr could be checked. Other temperatures are nearly unchecked, and the cold values can be much lower still, as Si₃N₄'s was at 100 K.", "at_300_k_w_per_m_k": 0.899, "along_x_y_and_z_at_300_k_w_per_m_k": [0.803, 1.0, 0.892], "by_temperature_w_per_m_k": {"100 K": 0.38, "150 K": 0.567, "200 K": 0.711, "250 K": 0.819, "300 K": 0.899, "400 K": 1.0, "500 K": 1.06, "600 K": 1.1}}, "dielectric_response": {"method": "Perturbation theory in r²SCAN+rVV10 by our DFT code, on a shifted 2×2×2 mesh, with the ions' part from the harmonic modes at Γ. One soft mode can dominate that part in a cell.", "known_error": "These weren't themselves checked against measurements. In 356 oxide cells both constants were a median 2% above those of a method in VASP, whose static constant erred by about 25% against measured oxides. That one was 1.6 to 1.8 times too high for five of nine films with much La or Zr, and only 0.4 to 0.6 of the four highest measured constants, those of Nb₂O₅, SrTa₂O₆, LaLuO₃ and a bismuth borate.", "electronic_dielectric_constant": 3.29, "static_dielectric_constant": 12.9, "mean_born_charges_e": {"Al": 2.77, "Hf": 4.62, "La": 3.99, "O": -2.07}}, "run_times": ["r²SCAN+rVV10 relaxation, perturbation theory with a field and Allen–Feldman sums in our DFT code (101 atoms): 481 s on 16 vCPUs (AMD EPYC)."]}